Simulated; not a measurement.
{"formula": "FrK2At3", "space_group": "P-3m1", "property": "spin–orbit splittings at the band edges", "method": {"name": "r²SCAN with spin–orbit coupling", "program": "dft", "known_error": "In our tests on 11 semiconductors with no atom heavier than tellurium, r²SCAN's split-off energies were typically 5% under the measured ones (in Carrier and Wei, arXiv:cond-mat/0403409), while its gaps are usually too narrow, and its spin splittings have had only one test against measurement (Sakano et al., arXiv:1205.3005)."}, "notes": ["The bands, and so the gap, were made self-consistent with spin–orbit coupling, with no atom moved.", "The crystal has an inversion, which with time reversal keeps every level twofold, so no band's spins are split.", "The remaining notes are on the crystal's structure and ground state.", "Nearly all the compounds of At and Fr from which the hull is built are copies of like elements' compounds, so a missing competing phase is likelier than usual.", "Spin–orbit coupling, left out unless a result names it, is strong in At. In our r²SCAN tests it raised four astatides' formation energies by 0.2 eV per At atom, lowered KAtF₄'s by as much, and narrowed the astatides' gaps by up to 0.9 eV.", "The gap in r²SCAN+rVV10 is typically 20 to 30% too narrow, by our tests.", "With spin–orbit coupling a gap in r²SCAN+rVV10 is usually too narrow, so it needn't be nearer the real one than the gap without."], "caution": "Some of these results are doubtful; see the notes after them.", "structure": {"cell": {"a": 5.222, "c": 13.064}, "sites": [["Fr", "1a", 0, 0, 0], ["K", "2d", "1/3", "2/3", 0.3471], ["At", "1b", 0, 0, 0.5], ["At", "2d", "1/3", "2/3", 0.8051]], "relaxed_in": "r²SCAN+rVV10", "starting_structure": "a guess, made by putting other elements into another crystal's structure, with its cell estimated from like compounds, by learned potentials and a fit to DFT's volumes"}, "values": {"r²SCAN_gap_without_the_coupling_eV": 3.46, "r²SCAN_gap_with_the_coupling_eV": 2.63, "valence_top_at": "Γ", "conduction_bottom_at": "Γ", "valence_spin_splitting_meV": 0, "valence_spin_splitting_coefficient_α_eV_Å": 0, "conduction_spin_splitting_meV": 0, "conduction_spin_splitting_coefficient_α_eV_Å": 0}, "ground_state": {"method": "r²SCAN+rVV10", "program": "dft", "energy_above_hull_meV_per_atom": 26, "magnetic_order": "none"}, "notes_on_the_results": {"notes": ["Without the coupling, the valence edge at Γ has three levels within 39 meV. With it, the second pair of levels there lies 33 meV lower than the first, and the third 349 meV lower. The closest fit to one threefold level has a split-off energy of 330 meV. That doesn't count as a value, since without the coupling another level lies only 252 meV beyond them, and may be among those pairs.", "Without the coupling, the conduction edge isn't a threefold level that lies clear of the other bands, so it gets no split-off energy."]}, "run_times": {"this_property": ["r²SCAN single point, 2 runs (6 atoms): 9 s (36 k-points) and 23 s (144 k-points) on 4 vCPUs (Intel Xeon).", "r²SCAN single point with band energies, 2 runs (6 atoms, 36 k-points): 10 s (bands at 3 k-points) and 31 s (bands at 51 k-points) on 4 vCPUs (Intel Xeon).", "r²SCAN+SOC single point with band energies (6 atoms, 36 k-points, with a search for the band edges over many further k-points): 40 s on 16 vCPUs (AMD EPYC).", "Together these used 16 vCPU-minutes."]}}